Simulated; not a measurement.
{"formula": "La2RuRh3Si4", "space_group": "P-4m2", "property": "vacancy", "of": {"defect": "La vacancy", "charge": 0}, "method": {"name": "r²SCAN supercell, relaxed in a fixed cell", "program": "dft", "known_error": "In 25 pure metals the vacancy's energy was 0.3 eV from the measured one on average and up to 1.1 eV off; no alloy or metallic compound was checked, and of magnetic compounds only two oxides, whose O vacancies were 0.3 and 0.9 eV too high."}, "notes": ["It is in a supercell of 50 atoms that repeats every 9.3 Å.", "In the compound the chemical potential of La is at most its element's, and wherever it is lower, the vacancy costs less by as much."], "values": {"formation_energy_with_its_atom_put_in_its_element_eV": 4.29, "the_same_with_no_atom_moved_eV": 4.36, "element_as": "double hcp La (space group P6_3/mmc)", "change_of_net_moment_muB": 0.0}, "structure": {"cell": {"a": 4.151, "c": 10.26}, "sites": [["La", "2g", 0, 0.5, 0.2472], ["Ru", "1a", 0, 0, 0], ["Rh", "1b", 0.5, 0.5, 0], ["Rh", "1c", 0.5, 0.5, 0.5], ["Rh", "1d", 0, 0, 0.5], ["Si", "2g", 0, 0.5, 0.6196], ["Si", "2g", 0, 0.5, 0.8858]], "relaxed_in": "r²SCAN", "starting_structure": "a guess, made by putting other elements into another crystal's structure, and relaxing or resizing it with learned potentials"}, "ground_state": {"method": "r²SCAN", "program": "dft", "energy_above_hull_meV_per_atom": 0, "magnetic_order": "none"}, "notes_on_the_results": {"notes": ["Relaxing moves the nearest atoms: 10 Si by 0.03 Å inwards on average; 2 Ru by 0.01 Å inwards; 6 Rh by 0.01 Å inwards.", "A learned potential (PET-OMat) gave DFT its first guess, and found no other low minimum by pushing the atoms around this vacancy."]}, "run_times": {"this_property": ["The learned potential PET-OMat, relaxations of a supercell with a vacancy (49 atoms, 1 defect position): 31 s on 16 vCPUs (AMD EPYC).", "r²SCAN relaxation in a fixed cell, 2 runs (18 k-points, 4 steps): 27 s (49 atoms) and 81 s (50 atoms) on 16 vCPUs.", "r²SCAN single point, 5 runs: from 24 s (49 atoms, 18 k-points) to 5.8 min (49 atoms, 200 k-points) on 16 vCPUs, summing to 9.3 min.", "r²SCAN single point (10 atoms, 90 k-points): 19 s on 4 vCPUs (Intel Xeon).", "Together these used 3.1 vCPU-hours.", "Its runs, timed or not, include those on the perfect crystal, but not any shared ones behind its element's energy."]}}